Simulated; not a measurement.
{"material": "amorphous Al₀.₈Lu₀.₂O₁.₅ on Si", "family": "amorphous insulators on silicon, germanium and other cubic channels", "design": {"channel": "Si", "host": "Al", "guest": "Lu", "share": 0.2, "nitrogen": 0}, "what": "band alignment of amorphous Al₀.₈Lu₀.₂O₁.₅ and Si(001), as the mean of 10 stacks", "method": "A stack is periodic, with two abrupt interfaces on Si(001), and has no native oxide, interlayer or hydrogen. No fixed charge is added. The insulator has just enough extra anions to take the electrons of the faces' cut bonds. The insulator was melted and quenched between the faces by the learned potential PET-MAD, with every mass set to 25 u, under restraints that keep the channel whole, its back bonds free of anions, the anions apart and the film unpolarised. Then r²SCAN relaxed it for up to about eight steps at one k-point, with the channel's inner planes held, and lined up the two sides by the potentials at their atoms. The insulator's edges are medians over 6 cells of the glass alone, which PET-MAD quenched and r²SCAN relaxed. They are from PBE0 with 1/ε∞ of exact exchange, in one snapshot of PET-MAD's zero-point and 300 K vibrations. The channel's edges are HSE06's at r²SCAN's lattice, with the valence edge raised as spin–orbit coupling raises r²SCAN's. The code is our DFT code, but for the channel's lattice and spin–orbit shift and the glass's ε∞, which are VASP's. VASP is version 6.6.1, in our patched build r9 for the channel, and our patched build r10 for the permittivity. Stacks and cells of the glass are tested by their structures, with limits of our own, and those that fail are left out of the means. A stack fails if no chain of bonds leads through its insulator, if it holds a molecule of N₂, or if it partly crystallised. A cell of the glass fails for either of the last two reasons, and also counts as partly crystallised if neighbouring cations' bond-order vectors q₆ overlap by over 0.5 on average. One with a bond between two anions is also run in r²SCAN on 2×2×2 k-points, and fails unless it has a gap of at least 0.5 eV there. Any that fail several tests are counted under only one. The method's own check against measurements was made without these tests. PET-MAD gives forces in two ways, as the gradient of its energy and by a quicker direct prediction, which needn't agree with it. The glass alone was quenched with the gradient. The stacks, and the glasses in the method's own check against measurements, were quenched with the direct forces. On average, the middles of the stacks' films are 92% as dense as the glass. In 2 of the 10 stacks that count, the potential bends inside the channel as if that had lost electrons to the film. The optical permittivity is from r²SCAN in VASP.", "check_against_measurements": {"summary": "This method failed its check, against internal photoemission from one group on 12 channels and photoemission from seven groups on silicon. Between channels, a change in the insulator's conduction edge over the channel's valence edge was 0.68 eV off (root mean square), where 0.5 was allowed and predicting no change gives 0.70. A change of insulator was 0.69 eV off for electrons, against 0.64, and 0.87 for holes, against 0.92. Without silica, both were about twice as far off as predicting no change. Against internal photoemission, the conduction edges of insulators other than silica lay 0.5 eV too low on silicon, on average, and 0.5 eV too high on germanium. Barriers for holes were 0.7 eV too high on average, and Al₂O₃'s and HfO₂'s on silicon 0.9 to 2.3 eV too high. Nine of the alloy channels weren't compared, SiGe among them. The channel's gap, which the barrier for electrons subtracts, is unchecked, as are the density, the permittivity and the bonds.", "properties": {}}, "caveats": ["The potential feels no long-range field, and it sets where the ions near the interface end up, and so the interface's dipole. Melting eight pairs again in r²SCAN moved their mean barriers by up to 0.7 eV, and the standard errors leave that out.", "A stack has a gap if r²SCAN gives it over 0.3 eV at its one k-point. The others are averaged in, and the mean is unsound if they are the majority.", "By our own rule, a cell is partly crystallised if its cations' strongest Bragg peak is over half a perfect crystal's. Glassy ones have 0.15 to 0.4 of it, and some lie between.", "The hybrid's gaps of these glasses can miss those of real films by about 2 eV either way. Silica's is 9.9 eV against a measured 8.9 (Afanas'ev and Stesmans, 2000)."], "why_null": "On silicon, melts by this potential put the conduction edges of Al₂O₃, AlN and ZrO₂ 0.9 to 1.7 eV below those from internal photoemission, so such melts' barriers are left null where the cations are mostly Al or mostly Zr.", "against_photoemission": "This very pair wasn't compared. In the check's Al₂O₃ on Si, the insulator's conduction edge over the channel's valence edge is 1.37 eV below the median of 4 series of measurements (whose values span 0.6 eV), and the barrier for holes is 1.87 eV above the median of 6 series of measurements (whose values span 1.0 eV). This design may miss by another amount.", "percent_of_stacks_with_a_gap": 80.0, "channel_gap_ev": 1.117, "values": {"electron_barrier_ev": null, "hole_barrier_ev": null, "insulator_gap_ev": 6.813, "density_g_cm3": 4.456, "optical_permittivity": 2.887}, "standard_errors_of_sampling": {"electron_barrier_ev": null, "hole_barrier_ev": null, "insulator_gap_ev": 0.079, "density_g_cm3": 0.069, "optical_permittivity": 0.031}, "standard_deviation_between_stacks_ev": 0.604, "with_the_glass_edges_from": {"r2scan": {"electron_barrier_ev": null, "hole_barrier_ev": null}, "hse06": {"electron_barrier_ev": null, "hole_barrier_ev": null}, "dielectric_dependent_pbe0_at_rest": {"electron_barrier_ev": null, "hole_barrier_ev": null}}, "tests_of_the_structures": {"stacks": {"calculated": 10, "passed": 10}, "cells_of_the_glass": {"calculated": 6, "passed": 6}}, "definitions": "The barrier for holes is the channel's valence edge less the insulator's, and that for electrons is the insulator's conduction edge less the channel's. By our own rule, the glass's valence edge passes over one filled level for every 20 anions, which in oxides usually puts it 0.2 to 0.7 eV under the highest, and with nitrogen can put it further. Its conduction edge passes over up to as many empty levels that are spread over fewer than ten atoms.", "run_times": ["r²SCAN and HSE06 on the channel's crystal in our DFT code (8 atoms): 26 s on 16 vCPUs (Intel Xeon).", "melt and quench of the insulator on the channel with PET-MAD, 10 runs (229 atoms): 524 to 1,152 s each on 16 vCPUs (AMD EPYC, Intel Xeon).", "r²SCAN relaxation of the stack in our DFT code, 10 runs (229 atoms): 95 to 261 s each on 16 vCPUs (AMD EPYC, Intel Xeon).", "melt, quench and vibrations of the glass with PET-MAD, on its energy's gradient, 6 runs (115 atoms): 3,887 to 4,027 s each on 4 vCPUs (AMD EPYC).", "r²SCAN relaxation of the glass in our DFT code, 6 runs (115 atoms): 118 to 233 s each on 16 vCPUs (AMD EPYC, Intel Xeon).", "levels of the glass in our DFT code, once with HSE06 and twice with dielectric-dependent PBE0, 6 runs (115 atoms): 235 to 729 s each on 16 vCPUs (AMD EPYC, Intel Xeon)."]}